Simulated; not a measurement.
{"formula": "CaNiAs", "space_group": "P-6m2", "property": "surface energy and work function", "of": {"face": "(1 0 -1 1)", "terminations": ["Ni, with Ca at 0.45 Å beneath it as cut", "As, with Ca at 0.45 Å beneath it as cut"]}, "method": {"name": "r²SCAN on a slab", "program": "dft", "known_error": "In our r²SCAN tests, work functions were 0.2 eV too low on average and up to 0.7 (37 faces of 16 crystals), and five elements' mean surface energies within 21% of measurement; compounds' are untested."}, "notes": ["The slab has no spin, so any moment that Ni would take up at the face is left out.", "The surface stress is rough: in our test on one face of a metal, it went from 0.8 to 1.9 N/m with the mesh and the thickness.", "The cut breaks 13.8 Ca–As (3.12 Å), 13.8 Ca–Ni (3.12 Å) and 4.6 Ni–As (2.30 Å) bonds per nm², for the two new faces together.", "The slab's two sides differ, so its energy and stress are their means, and any pair of numbers is in the order of the terminations.", "The slab is bare and stoichiometric. A learned potential (PET-OMat) chose its cut and starting positions, from which r²SCAN relaxed it, with its middle held. A reconstruction may have been missed, and no other thickness was tried."], "structure": {"cell": {"a": 3.98, "c": 4.223}, "sites": [["Ca", "1a", 0, 0, 0], ["Ni", "1d", "1/3", "2/3", 0.5], ["As", "1f", "2/3", "1/3", 0.5]], "relaxed_in": "r²SCAN", "starting_structure": "a calculated one from the Alexandria database", "slab": {"atoms": 18, "thickness_A": 16.0, "surface_cell": {"a": 3.98, "b": 5.8, "gamma": 69.9}}}, "values": {"mean_surface_energy_J_per_m2": 1.01, "work_function_eV": [3.63, 4.02], "mean_tensile_surface_stress_averaged_over_directions_N_per_m": 0.5, "outer_atoms_move_out_from_slab_middle_A": [{"Ni": -0.14}, {"As": -0.1}]}, "ground_state": {"method": "r²SCAN", "program": "dft", "energy_above_hull_meV_per_atom": 0, "magnetic_order": "none"}, "run_times": {"this_property": ["The learned potential PET-OMat, first guess at the structure, which DFT may not use (3 atoms): 9 s on 4 vCPUs (AMD EPYC).", "The learned potential PET-OMat, screening and relaxations of candidate slabs, 3 runs (at most 112 atoms): from 21 s (1 face) to 98 s (12 faces) on 16 vCPUs, summing to 2.6 min.", "r²SCAN relaxation in a fixed cell, 4 runs (cell with vacuum, 4 steps): from 12 s (12 atoms, 100 k-points) to 84 s (30 atoms, 50 k-points) on 16 vCPUs, summing to 3.3 min.", "r²SCAN single point, 4 runs: from 20 s (6 atoms, 1,792 k-points) to 70 s (30 atoms, 98 k-points, cell with vacuum) on 16 vCPUs (AMD EPYC), summing to 3.2 min.", "r²SCAN single point, 4 runs: from 12 s (3 atoms, 3,136 k-points) to 1.8 min (3 atoms, 4,900 k-points) on 4 vCPUs (Intel Xeon), summing to 3.8 min.", "Together these used 2.7 vCPU-hours.", "These runs were for 4 cuts of its faces together."]}}